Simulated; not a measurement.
{"formula": "HgZn3S4", "space_group": "P-43m", "property": "effective masses", "method": {"name": "r²SCAN without spin–orbit coupling or phonons, as the bare bands' conductivity masses, averaged over each edge's carriers at 300 K", "program": "The DFT code and BoltzTraP2 26.3.1", "known_error": "In our tests against HSE06 with spin–orbit coupling, r²SCAN's mean masses were 8% off for the electrons of 12 semiconductors and 13% off for the holes of nine, which were mostly too light."}, "notes": ["The distance to the next band is the least at one k-point, among the states within 0.1 eV of the edge.", "Spin–orbit coupling on its heavy atoms can change the masses markedly.", "Spin–orbit coupling splits a degenerate valence top, and in our tests on nine cubic crystals made the holes' density-of-states mass 1.8 times lighter.", "The remaining notes are on the crystal's structure and ground state.", "The gap in r²SCAN is typically 20 to 30% too narrow, by our tests."], "structure": {"cell": {"a": 5.52}, "sites": [["Hg", "1a", 0, 0, 0], ["Zn", "3c", 0, 0.5, 0.5], ["S", "4e", 0.2644, 0.2644, 0.2644]], "relaxed_in": "r²SCAN", "starting_structure": "a calculated one from the Alexandria database"}, "values": {"electron_mass_mₑ": 0.17, "electron_density_of_states_mass_mₑ": 0.17, "effective_density_of_conduction_states_at_300_K_per_cm3": 1.7e+18, "conduction_bottom_at": "Γ", "distance_to_the_next_conduction_band_eV": 1.58, "hole_mass_mₑ": 0.89, "hole_density_of_states_mass_mₑ": 2.7, "effective_density_of_valence_states_at_300_K_per_cm3": 1.1e+20, "valence_top_at": "Γ", "distance_to_the_next_valence_band_eV": 0.0}, "ground_state": {"method": "r²SCAN", "program": "dft", "energy_above_hull_meV_per_atom": 25, "magnetic_order": "none"}, "notes_on_the_results": {"notes": ["Three bands meet at the valence top."]}, "run_times": {"this_property": ["r²SCAN single point with band energies, 4 runs (8 atoms, 54 k-points): from 4 s (bands at 1 k-point) to 18 s (bands at 128 k-points) on 4 vCPUs (AMD EPYC), summing to 50 s.", "r²SCAN single point with band energies, 3 runs (8 atoms, 54 k-points): from 8 s (bands at 191 k-points) to 11 s (bands at 320 k-points) on 16 vCPUs (AMD EPYC), summing to 29 s.", "BoltzTraP2, band interpolation and Boltzmann transport (8 atoms, 4 bands, 427 irreducible k-points): 20 s on 4 vCPUs (Intel Xeon).", "Together these used 12 vCPU-minutes."]}}